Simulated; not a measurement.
{"formula": "Nb5Mo4Co", "space_group": "P4/mmm", "property": "electric field gradients and quadrupole couplings", "method": {"name": "r²SCAN", "program": "dft", "known_error": "In our tests on 74 crystals, none a known magnet or with a U, 83 quadrupole couplings lay typically 10% from the measured ones, but small ones can be far off, and in four salts with nearly degenerate d orbitals Fe's Mössbauer splittings were mostly 1.6 to 3 times too large."}, "notes": ["The gradients are those of the magnetic state, whose order, uneven filling of the orbitals or slight distortion can give a site a gradient or an asymmetry that the structure's symmetry forbids. An NQR line leaves out the hyperfine field of that order, which would split it.", "The remaining notes are on the crystal's structure and ground state.", "r²SCAN puts the magnetic metals Cr, Fe and Co too low in energy beside many of their compounds, so one that has been made can seem unstable, most of all where that element is among its competing phases.", "r²SCAN can give a metal moments that are too large, or that the real one lacks, and can choose the wrong order."], "caution": "Some of these results are doubtful; see the notes after them.", "values": {"sites": null}, "structure": {"cell": {"a": 3.21, "c": 15.828}, "sites": [["Nb", "1a", 0, 0, 0], ["Nb", "2g", 0, 0, 0.2045], ["Nb", "2g", 0, 0, 0.4054], ["Mo", "2h", 0.5, 0.5, 0.1015], ["Mo", "2h", 0.5, 0.5, 0.3059], ["Co", "1d", 0.5, 0.5, 0.5]], "relaxed_in": "r²SCAN", "starting_structure": "a calculated one from the Alexandria database"}, "ground_state": {"method": "r²SCAN", "program": "dft", "energy_above_hull_meV_per_atom": 25, "magnetic_order": "ferromagnetic", "kind_of_order_is_decided_in_this_method": false}, "notes_on_the_results": {"notes": ["The gradients are for atoms at rest. Vzz is the tensor's principal value of largest size, in 10²¹ V/m², and η its asymmetry. C_Q is the size of eQVzz/h, for ⁹³Nb, which has spin 9/2 and Q = −320 mb (Stone, IAEA, INDC(NDS)-0833, 2021). A site's number counts its element's sites in the structure's order. None is given as a value, since a gradient at Nb didn't settle.", "The gradient at Nb1 didn't settle, since its Vzz of about +0.28 changes by 0.21 on a coarser mesh of k-points.", "The gradient at Nb2 didn't settle, since its Vzz of about −0.02 changes by 0.18 on a coarser mesh of k-points.", "At Nb3, Vzz = +3.36 along c (towards a neighbouring Nb) and η = 0, so ⁹³Nb has C_Q = 26.0 MHz and its highest NQR line at 4.33 MHz.", "By Löwdin's projections, Nb3's d orbitals hold 4.34 electrons, and dxy + dx²−y² − (dxz + dyz)/2 − dz² is −0.01, with z along the axis of Vzz. These counts move charge from anions to cations, so they compare only between sites with like neighbours, and to about 0.03 electron. A positive imbalance makes Vzz more positive, but uneven p orbitals, which aren't counted, often outweigh it.", "Vzz at other sites: Mo1 +0.05, Mo2 +1.24, Co −2.65. Vzz at Mo1 is unsure, since it changes much with the k-points.", "At another element's site that isn't called unsure, a coarser mesh of k-points may change the gradient by up to a quarter, or by 0.04 × 10²¹ V/m² where it is small.", "The remaining notes are on the crystal's structure and ground state.", "The magnetic order is undecided, since the lowest states are too close to rank with confidence."]}, "run_times": {"this_property": ["r²SCAN single point with electric field gradients, 2 runs (10 atoms, spin-polarised): 43 s (1,176 k-points) and 84 s (2,592 k-points) on 16 vCPUs (AMD EPYC).", "r²SCAN single point (10 atoms, 512 k-points, spin-polarised): 86 s on 4 vCPUs (AMD EPYC).", "Together these used 40 vCPU-minutes."]}}